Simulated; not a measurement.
{"formula": "C16H12I2MnN8", "space_group": "C2/c", "property": "orbital make-up of the electronic states", "method": {"name": "r²SCAN+rVV10, with Löwdin's projections of the states", "program": "our DFT code", "known_error": "In our tests on 61 crystals, our DFT code and VASP agreed within 0.05 eV on a centre and 1 point on a share nine times in ten, but another choice of orbitals often changes a share by 10 to 60% of itself, and typically moves a centre by 0.1 eV, or by 0.3 for an early metal's d and 0.7 for a metal's p."}, "notes": ["Our DFT code projects the states on free atoms' orbitals, made orthogonal by Löwdin's method, and our own script averages over energy, so counts and shares are approximate.", "A shell's centre is the mean energy of the middle 80% of its filled states, over all its element's atoms, and its marks are the means around their 10% and 90% points. Its count includes its share of the bonds, so a formally empty shell has one too.", "What a shell has below the lowest energy that is counted, as in the 2s bands of N, O and F, is left out, so its count can be short.", "Energies are from the valence-band top, and states are counted down to −12 eV. A shell may have gaps between its marks, so its centre is a mean and needn't be a level. Weight in a distant band can pull a mark far out, and the centre too.", "The shares of the highest filled and the lowest empty state are means over any states that are degenerate with them. Those within 0.3 eV can differ, since a flatter band nearby can outweigh that state.", "The rest of the states lies in shells that aren't named, such as most elements' outer s, or in no orbital, as between the atoms. Most metals' empty p shells aren't projected on, so their neighbours' counts and shares take in part of that weight.", "These states are calculated without spin–orbit coupling, which would split I 5p.", "The remaining notes are on the crystal's structure and ground state.", "Without a U, the gap in r²SCAN+rVV10 of a compound with moments on an open d shell can be several times too narrow.", "r²SCAN+rVV10 can choose the wrong magnetic order, or give one to a crystal that really has none."], "caution": "The crystal's structure or ground state is in some doubt; see the notes after the results.", "values": {"filled_shells": {"Mn 3d": {"electrons_per_atom": 5.3, "centre_eV": -2.14, "lower_mark_eV": -4.2, "upper_mark_eV": -0.2}, "C 2p": {"electrons_per_atom": 2.4, "centre_eV": -6.26, "lower_mark_eV": -9.3, "upper_mark_eV": -2.9}, "N 2p": {"electrons_per_atom": 3.3, "centre_eV": -4.92, "lower_mark_eV": -8.9, "upper_mark_eV": -2.0}, "H 1s": {"electrons_per_atom": 0.6, "centre_eV": -6.87, "lower_mark_eV": -9.4, "upper_mark_eV": -4.1}, "I 5p": {"electrons_per_atom": 5.7, "centre_eV": -1.36, "lower_mark_eV": -2.4, "upper_mark_eV": -0.8}}, "shares_within_0.3_eV_of_the_valence_band_top_percent": {"Mn 3d": 44, "I 5p": 27, "N 2p": 19, "C 2p": 3, "H 1s": 1, "the rest": 6}, "shares_within_0.3_eV_of_the_conduction_band_bottom_percent": {"C 2p": 62, "N 2p": 32, "Mn 3d": 2, "I 5p": 1, "the rest": 3}, "shares_of_the_highest_filled_state_percent": {"I 5p": 40, "Mn 3d": 38, "N 2p": 14, "C 2p": 2, "H 1s": 1, "the rest": 5}, "shares_of_the_lowest_empty_state_percent": {"C 2p": 62, "N 2p": 30, "Mn 3d": 3, "the rest": 3}, "other_spins_edge_below_the_valence_band_top_eV": 0.98, "other_spins_edge_above_the_conduction_band_bottom_eV": 0.07, "top_and_bottom_have_opposite_spins": true}, "structure": {"cell": {"a": 8.176, "b": 13.764, "c": 17.197, "beta": 97.85}, "sites": [["Mn", "4e", 0, 0.2051, 0.25], ["C", "8f", 0.0117, 0.358, 0.3852], ["C", "8f", 0.0217, 0.267, 0.5812], ["C", "8f", 0.0623, 0.1897, 0.5357], ["C", "8f", 0.1432, 0.2999, 0.6391], ["C", "8f", 0.1776, 0.4585, 0.0726], ["C", "8f", 0.1794, 0.3147, 0.3971], ["C", "8f", 0.2086, 0.0669, 0.8632], ["C", "8f", 0.2413, 0.366, 0.1885], ["N", "8f", 0.0256, 0.421, 0.0617], ["N", "8f", 0.0901, 0.3275, 0.1779], ["N", "8f", 0.2069, 0.2412, 0.349], ["N", "8f", 0.2116, 0.1493, 0.5457], ["H", "8f", 0.0263, 0.159, 0.0109], ["H", "8f", 0.0988, 0.301, 0.9269], ["H", "8f", 0.0862, 0.0351, 0.8536], ["H", "8f", 0.1218, 0.3593, 0.6781], ["H", "8f", 0.1767, 0.1584, 0.7603], ["H", "8f", 0.2059, 0.4895, 0.5287], ["I", "8f", 0.197, 0.0797, 0.1713]], "relaxed_in": "r²SCAN+rVV10", "starting_structure": "a measured one from the Crystallography Open Database"}, "ground_state": {"method": "r²SCAN+rVV10", "program": "our DFT code", "energy_above_hull_meV_per_atom": 232, "magnetic_order": "ferromagnetic", "kind_of_order_is_decided_in_this_method": false}, "notes_on_the_results": {"notes": ["The remaining notes are on the crystal's structure and ground state.", "Its volume ends 5% smaller than in the measured structure from which it began. The calculation leaves out thermal and zero-point expansion.", "The magnetic order is undecided, since the lowest states are too close to rank with confidence. The spins lie 8.0 Å or more apart and hardly couple, so they would be paramagnetic at all but the lowest temperatures."]}, "run_times": {"this_property": ["Our DFT code, r²SCAN+rVV10 single point with density of states (78 atoms, 48 k-points, 256-point k-mesh for the density of states, spin-polarised): 13 min on 16 vCPUs (Intel Xeon)."]}}